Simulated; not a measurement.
{"formula": "Sr2Cu2TeSF2", "space_group": "P4mm", "property": "infrared spectrum", "method": {"name": "r²SCAN, from the harmonic vibrations at Γ and the Born charges", "program": "dft", "known_error": "In our tests of r²SCAN on 200 measured infrared and Raman lines of 41 crystals, half of the frequencies were within 1.6% and nine in ten within 7%, soft ones worst, but no intensity was compared with a measurement."}, "notes": ["By symmetry, the optical modes are 2B1, seen in Raman spectra alone; and 5A1 + 7E, seen in both Raman and infrared spectra.", "Only a few kinds of bond are examined in naming a mode's motion, so it may also stretch others.", "The lines are at their harmonic, transverse frequencies. Stability away from Γ wasn't calculated. Intensities are areas, averaged over directions and for a mole of the formula as it's written. A relative one has the largest as 100, and is null where symmetry forbids the line. Brackets give the direction of the field that is absorbed. Only the main shares of the kinetic energy are given.", "The values leave out spin–orbit coupling.", "The remaining notes are on the crystal's structure and ground state.", "r²SCAN puts Cu's and Ag's filled d levels too high, so such a compound's gap is typically 0.6 to 1.1 eV too narrow, and can close.", "With spin–orbit coupling a gap in r²SCAN is usually too narrow, so it needn't be nearer the real one than the gap without."], "caution": "Some of these results are doubtful; see the notes after them.", "values": {"infrared_active_lines": 12, "strongest_line_cm-1": 233, "its_intensity_km_per_mol": 538, "total_intensity_km_per_mol": 2037, "highest_polar_longitudinal_frequency_cm-1": 377, "lines": [{"frequency_cm-1": 34, "symmetry": "E (⊥ c)", "relative_intensity": 0, "raman_active": true, "kinetic_energy": "Cu 78%"}, {"frequency_cm-1": 72, "symmetry": "E (⊥ c)", "relative_intensity": 0, "raman_active": true, "kinetic_energy": "Cu 44%, Sr 40%"}, {"frequency_cm-1": 100, "symmetry": "A1 (∥ c)", "relative_intensity": 13, "raman_active": true, "kinetic_energy": "Sr 54%, Cu 21%, Te 20%"}, {"frequency_cm-1": 101, "symmetry": "B1", "relative_intensity": null, "raman_active": true, "kinetic_energy": "Cu 100%"}, {"frequency_cm-1": 106, "symmetry": "E (⊥ c)", "relative_intensity": 18, "raman_active": true, "kinetic_energy": "Sr 53%, Cu 26%, Te 18%"}, {"frequency_cm-1": 127, "symmetry": "E (⊥ c)", "relative_intensity": 37, "raman_active": true, "kinetic_energy": "Sr 46%, Te 31%"}, {"frequency_cm-1": 134, "symmetry": "A1 (∥ c)", "relative_intensity": 14, "raman_active": true, "kinetic_energy": "Cu 46%, Te 43%"}, {"frequency_cm-1": 173, "symmetry": "A1 (∥ c)", "relative_intensity": 6, "raman_active": true, "kinetic_energy": "Sr 81%"}, {"frequency_cm-1": 185, "symmetry": "E (⊥ c)", "relative_intensity": 61, "raman_active": true, "kinetic_energy": "S 76%", "motion": "stretches Cu–S"}, {"frequency_cm-1": 220, "symmetry": "A1 (∥ c)", "relative_intensity": 45, "raman_active": true, "kinetic_energy": "S 65%", "motion": "stretches Cu–S"}, {"frequency_cm-1": 231, "symmetry": "B1", "relative_intensity": null, "raman_active": true, "kinetic_energy": "F 100%", "motion": "stretches Sr–F"}, {"frequency_cm-1": 233, "symmetry": "E (⊥ c)", "relative_intensity": 100, "raman_active": true, "kinetic_energy": "F 82%, Sr 17%", "motion": "stretches Sr–F"}, {"frequency_cm-1": 300, "symmetry": "A1 (∥ c)", "relative_intensity": 84, "raman_active": true, "kinetic_energy": "F 75%, S 16%", "motion": "stretches Sr–F"}, {"frequency_cm-1": 302, "symmetry": "E (⊥ c)", "relative_intensity": 0, "raman_active": true, "kinetic_energy": "F 97%", "motion": "stretches Sr–F"}]}, "structure": {"cell": {"a": 4.077, "c": 9.024}, "sites": [["Sr", "1a", 0, 0, 0], ["Sr", "1b", 0.5, 0.5, 0.3121], ["Cu", "2c", 0.5, 0, 0.6976], ["Te", "1a", 0, 0, 0.5072], ["S", "1b", 0.5, 0.5, 0.8406], ["F", "2c", 0.5, 0, 0.1573]], "relaxed_in": "r²SCAN", "starting_structure": "a calculated one from the Open Quantum Materials Database"}, "ground_state": {"method": "r²SCAN", "program": "dft", "energy_above_hull_meV_per_atom": 39, "magnetic_order": "none"}, "notes_on_the_results": {"notes": ["The second strongest line, at 300 cm⁻¹, is 84% as strong as the strongest, so a small error could make them change places.", "The Born charges, as means over directions and each element's atoms, are 2.83 for Sr, 0.79 for Cu, −1.78 for Te, −2.10 for S and −1.68 for F. A line's dipole needn't follow from the mean Born charges, since their principal values run from 0.35 to 1.09 for Cu, from −2.04 to −1.25 for Te, from −2.45 to −1.40 for S and from −2.32 to −1.34 for F."]}, "run_times": {"this_property": ["r²SCAN DFPT Γ-point phonons, permittivity and Born charges with their ground state (8 atoms, 100 k-points, further k-points of its own for the field's response): 27 s on 16 vCPUs (Intel Xeon)."]}}